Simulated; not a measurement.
{"formula": "CaZn2As2", "space_group": "P-3m1", "property": "surface energy and band edges", "of": {"face": "(0 0 0 1)", "termination": "Zn, with As at 0.77 Å beneath it as cut"}, "method": {"name": "r²SCAN on a slab, with HSE06 for the band edges that are marked so", "program": "dft", "known_error": "In our tests on ten faces, ionisation energies were on average 0.4 eV off in HSE06 and 0.8 in r²SCAN, and up to 1.1 and 1.7 too low (MgO), and seven faces' affinities 0.3 and 0.4 eV off on average, and up to 0.9 and 1.2; the surface energy is untested."}, "notes": ["The cut breaks 13.4 Zn–As (2.60 Å) bonds per nm², besides 20.2 Zn–Zn (3.01 Å) contacts, for the two new faces together.", "The slab is bare and stoichiometric. A learned potential (PET-OMat) chose its cut and starting positions, from which r²SCAN relaxed it, with its middle held. A reconstruction may have been missed."], "values": {"surface_energy_J_per_m2": 0.51, "ionisation_energy_eV": 4.49, "electron_affinity_eV": 3.62, "ionisation_energy_hse06_eV": 4.56, "electron_affinity_hse06_eV": 3.28, "gap_at_face_eV": 0.87, "tensile_surface_stress_averaged_over_directions_N_per_m": 0.5, "outer_atoms_move_out_from_slab_middle_A": {"Zn": -0.27}}, "structure": {"cell": {"a": 4.146, "c": 6.99}, "sites": [["Ca", "1a", 0, 0, 0], ["Zn", "2d", "1/3", "2/3", 0.3691], ["As", "2d", "1/3", "2/3", 0.7404]], "relaxed_in": "r²SCAN", "starting_structure": "a measured one from the Crystallography Open Database", "slab": {"atoms": 15, "thickness_A": 21.0, "surface_cell": {"a": 4.15, "b": 4.15, "gamma": 120.0}}}, "ground_state": {"method": "r²SCAN", "program": "dft", "energy_above_hull_meV_per_atom": 0, "magnetic_order": "none"}, "notes_on_the_results": {"notes": ["The remaining notes are on the crystal's structure and ground state.", "At its size, the gap in r²SCAN is typically 20 to 40% too narrow, by our tests, and can be under half the real one."]}, "run_times": {"this_property": ["The learned potential PET-OMat, first guess at the structure, which DFT may not use (5 atoms): 7 s on 4 vCPUs (AMD EPYC).", "The learned potential PET-OMat, screening and relaxations of candidate slabs, 3 runs (at most 128 atoms): from 30 s (1 face) to 2.5 min (12 faces) on 16 vCPUs, summing to 3.7 min.", "r²SCAN relaxation in a fixed cell (10 atoms, 36 k-points, cell with vacuum, 3 steps): 9 s on 4 vCPUs (AMD EPYC).", "r²SCAN relaxation in a fixed cell, 7 runs (cell with vacuum): from 9 s (15 atoms, 36 k-points, 2 steps) to 86 s (80 atoms, 9 k-points, 4 steps) on 16 vCPUs (AMD EPYC), summing to 4.3 min.", "r²SCAN single point, 9 runs: from 6 s (5 atoms, 245 k-points) to 44 s (30 atoms, 8 k-points, cell with vacuum) on 4 vCPUs (AMD EPYC), summing to 2.5 min.", "r²SCAN single point, 7 runs (cell with vacuum): from 17 s (30 atoms, 21 k-points) to 56 s (80 atoms, 12 k-points) on 16 vCPUs (AMD EPYC), summing to 3.7 min.", "r²SCAN single point with band energies, 3 runs: from 7 s (5 atoms, 240 k-points, bands at 1 k-point) to 23 s (15 atoms, 49 k-points, bands at 16 k-points, cell with vacuum) on 4 vCPUs (AMD EPYC), summing to 38 s.", "r²SCAN single point with band energies, 3 runs (cell with vacuum): from 54 s (40 atoms, 21 k-points, bands at 21 k-points) to 2.0 min (80 atoms, 12 k-points, bands at 14 k-points) on 16 vCPUs (AMD EPYC), summing to 4.0 min.", "HSE06 single point with band energies (5 atoms, 196 k-points, bands at 1 k-point): 59 s on 16 vCPUs (Intel Xeon).", "HSE06 single point, 3 runs (cell with vacuum): from 32 s (10 atoms, 16 k-points) to 28 min (30 atoms, 8 k-points) on 16 vCPUs (AMD EPYC), summing to 38 min.", "HSE06 single point (60 atoms, 4 k-points, cell with vacuum): 2.2 h on 32 vCPUs (AMD EPYC).", "Together these used 86 vCPU-hours.", "These runs were for 4 cuts of its faces together."]}}